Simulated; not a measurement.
{"formula": "Sc2MgAg", "space_group": "P4/mmm", "property": "electric field gradients and quadrupole couplings", "method": {"name": "r²SCAN", "program": "dft", "known_error": "In our tests on 74 crystals, 83 quadrupole couplings of various elements lay typically 10% from the measured ones, and within 25% four times in five, though small ones can be far off."}, "notes": ["The gradients are for atoms at rest. Vzz is the tensor's principal value of largest size. A coupling is the size of eQVzz/h, for the isotope's tabulated quadrupole moment Q (Stone, IAEA, INDC(NDS)-0833, 2021)."], "caution": "Some of these results are doubtful; see the notes after them.", "values": {"sites": {"Sc": {"Vzz_1e21_V_per_m2": 0.7, "asymmetry": 0.0, "Vzz_axis": "along c (towards a neighbouring Sc)", "isotope": "45Sc", "quadrupole_coupling_size_MHz": 3.71, "highest_NQR_line_MHz": 0.796}, "Mg": {"Vzz_1e21_V_per_m2": 0.66, "asymmetry": 0.0, "isotope": "25Mg", "quadrupole_coupling_size_MHz": 3.19, "highest_NQR_line_MHz": 0.958}, "Ag": {"Vzz_1e21_V_per_m2": -3.4, "asymmetry": 0.0}}}, "structure": {"cell": {"a": 3.513, "c": 6.948}, "sites": [["Sc", "2g", 0, 0, 0.2651], ["Mg", "1c", 0.5, 0.5, 0], ["Ag", "1d", 0.5, 0.5, 0.5]], "relaxed_in": "r²SCAN", "starting_structure": "a calculated one from the Alexandria database"}, "ground_state": {"method": "r²SCAN", "program": "dft", "energy_above_hull_meV_per_atom": 11, "magnetic_order": "none"}, "notes_on_the_results": {"notes": ["At Mg and Ag, a coarser mesh of k-points may change the gradient by up to a quarter, or by 0.04 × 10²¹ V/m² where it is small."]}, "run_times": {"this_property": ["r²SCAN single point with electric field gradients (4 atoms, 11,264 k-points): 15 s on 16 vCPUs (AMD EPYC).", "r²SCAN single point with electric field gradients (4 atoms, 4,624 k-points): 20 s on 4 vCPUs (AMD EPYC).", "Together these used 5.3 vCPU-minutes."]}}